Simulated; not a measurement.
{"formula": "Ca3AlP3", "space_group": "Pnma", "property": "self-trapping of a carrier as a small polaron", "of": {"carrier": "hole"}, "method": {"name": "r²SCAN supercell at one k-point, searched from several distortions in PBEsol, with the carrier's self-interaction avoided by taking its energy from an orbital of the distorted, neutral cell and its forces from a run with a twentieth of it, and corrected for the cell's size", "program": "VASP 6.6.1, with our DFT code for the permittivities, and pydefect 0.10.1 for the correction", "known_error": "In 34 cases in oxides and halides, of which only three were free holes, it agreed with measurement on whether a carrier traps itself."}, "notes": ["Only a few of the crystal's bonds and sites were distorted, so a trap elsewhere isn't ruled out.", "The remaining notes are on the crystal's structure and ground state.", "The gap in r²SCAN is typically 20 to 30% too narrow, by our tests."], "caution": "The crystal's structure or ground state is in some doubt; see the notes after the results.", "structure": {"cell": {"a": 11.985, "b": 4.072, "c": 13.081}, "sites": [["Ca", "4c", 0.0716, 0.25, 0.1043], ["Ca", "4c", 0.2732, 0.25, 0.2902], ["Ca", "4c", 0.3548, 0.25, 0.001], ["Al", "4c", 0.0568, 0.25, 0.7027], ["P", "4c", 0.0414, 0.25, 0.3506], ["P", "4c", 0.0976, 0.25, 0.8822], ["P", "4c", 0.24, 0.25, 0.6271]], "relaxed_in": "r²SCAN", "starting_structure": "a calculated one from the Alexandria database"}, "values": {"trapping_energy_eV": 0.0}, "ground_state": {"method": "r²SCAN", "program": "our DFT code", "energy_above_hull_meV_per_atom": 0, "magnetic_order": "none"}, "notes_on_the_results": {"notes": ["The supercell has 84 atoms, and its images lie 12.0 Å apart. In that cell, at one mean-value k-point, away from Γ, VASP relaxed four starting distortions with PBEsol, and then with r²SCAN the lowest that stayed localised and the likeliest that didn't. In r²SCAN, at that k-point, the undistorted cell's highest filled orbital is 84% on P and 16% on Ca, counting only what lies within spheres about the atoms.", "No self-trapped hole was found. Held on a pair of P that were 4.07 Å apart, it costs 0.17 eV more than a free hole at the valence-band top, and is on the verge of spreading out. So the trapping energy is given as 0. A large polaron, wider than the cell, isn't ruled out.", "A starting distortion around a single atom was calculated for P and Ca, and for no other element. A lower state may have been missed, since the starting structures covered two of the three sites of P and two of the three sites of Ca.", "The remaining notes are on the crystal's structure and ground state.", "Learned potentials relaxed some other structures of this formula and put them higher, and DFT didn't calculate them, so one may still be lower."]}, "run_times": {"this_property": ["Our DFT code, r²SCAN single point (28 atoms, 20 k-points): 18 s on 4 vCPUs (AMD EPYC).", "Our DFT code, r²SCAN DFPT Γ-point phonons, permittivity and Born charges with their ground state (28 atoms, 40 k-points, further k-points of its own for the field's response): 2.8 min on 16 vCPUs (AMD EPYC).", "pydefect, finite-size charge corrections, 4 runs: 4 to 7 s each on 4 vCPUs (AMD EPYC), summing to 20 s."]}}